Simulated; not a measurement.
{"formula": "Cu2CoSnS4", "space_group": "I-42m", "property": "relaxed structure and ground state", "method": {"name": "BLYP", "program": "dft", "in_general": "The crystal is relaxed with density functional theory in a plane-wave PAW code, using BLYP, a GGA functional, with spin. DFT starts from a learned potential's guess (PET-MAD or PET-OMat) where that lies near the starting structure, and from the starting structure too where the guess goes far. A few collinear magnetic orders are tried wherever a moment survives, and the relaxation keeps the starting symmetry unless such an order lowers it. All this is at 0 K, for perfectly ordered crystals, without zero-point energy, spin–orbit coupling, a Hubbard U or long-range dispersion forces.", "caveats": ["The ground state's runs didn't search the filling of the open d or f shell, so a state of lower energy, perhaps with a gap, may have been missed."]}, "caution": "Some of these results are doubtful; see the notes after them.", "values": {"volume_Å3_per_atom": 21.04, "density_g_per_cm3": 4.27, "formation_energy_eV_per_atom": -0.365, "band_gap_eV": 0.07, "least_direct_gap_eV": 0.09, "magnetic_order": "antiferromagnetic", "net_spin_moment_μB_per_formula_unit": 0.0, "largest_atomic_spin_moment_μB": 2.02}, "structure": {"cell": {"a": 5.533, "c": 10.999}, "sites": [["Cu", "4d", 0, 0.5, 0.25], ["Co", "2a", 0, 0, 0], ["Sn", "2b", 0, 0, 0.5], ["S", "8i", 0.2317, 0.2317, 0.1305]], "relaxed_in": "BLYP", "starting_structure": "a measured one from the Crystallography Open Database", "before_relaxation": {"space_group": "I-42m", "cell": {"a": 5.396, "c": 10.789}, "sites": [["Cu", "4d", 0, 0.5, 0.25], ["Co", "2a", 0, 0, 0], ["Sn", "2b", 0, 0, 0.5], ["S", "8i", 0.2421, 0.2421, 0.1332]]}}, "measured": ["Measured at an unlisted temperature: a = 5.396 Å and c = 10.789 Å (Gulay et al., Journal of Alloys and Compounds 377, 306, 2004; COD 1533607). The relaxed volume is 7.2% larger. In the measured cell, the relaxed fractional coordinates put every atom within 0.09 Å of its measured place."], "notes_on_the_results": {"notes": ["Relaxed Cu₂CoSnS₄: space group I-42m, 8 atoms in the primitive cell, 21.04 Å³ per atom, 4.27 g/cm³", "Neighbours: Cu has 4 S at 2.36 Å [CuS₄ tetrahedron]. Co has 4 S at 2.31 Å [CoS₄ tetrahedron, angles 103 to 113°]. Sn has 4 S at 2.54 Å [SnS₄ tetrahedron]. S has 1 Co at 2.31 Å, 2 Cu at 2.36 Å and 1 Sn at 2.54 Å. The shortest Cu–Co distance is 3.90 Å, Cu–Sn 3.90 Å, Cu–Cu 3.91 Å and Co–Sn 3.91 Å.", "Formation energy: −0.365 eV per atom, from fcc Cu (space group Fm-3m), ferromagnetic hcp Co (space group P6_3/mmc), grey Sn (space group Fd-3m) and orthorhombic S₈ (space group Fddd).", "Magnetism: antiferromagnetic, with no net moment. Spins are opposed in half of the Co–Co pairs at 5.53 Å and in half at 6.75 Å. The spins form alternating (101) layers, 4.9 Å apart. The moments within atomic spheres, whose radii are about 0.4 of each atom's shortest bond and so grow with it, are Cu ±0.04, Co ±2.02, S ±0.05 μB.", "This is the lowest state found from seven collinear starts. On the structure relaxed from parallel spins, rougher runs with fewer k-points give the states these energies in meV per Co, by the share of Co–Co pairs that are opposed: this order (half at 5.54 Å and half at 6.75 Å), −39; none at 5.54 Å and all at 6.75 Å, −36; all at 5.54 Å and half at 6.75 Å, −22; parallel, 0. With each relaxed and with the full k-points, this state lies 41 meV per Co below parallel spins. The list leaves out the state without moments, which lies at +612.", "By our own fit to the orders' energies, the couplings compete. So a non-collinear order, which this search leaves out, is likely to be lower.", "Band gap (BLYP): 0.07 eV, indirect. The least direct gap is 0.09 eV. That is in the zone of the magnetic cell, which is twice as large as the crystal's primitive cell and folds its bands."]}, "run_times": {"this_calculation": ["BLYP single point, 10 runs: from 5 s (8 atoms, 75 k-points, spin-polarised) to 28 s (16 atoms, 100 k-points, spin-polarised, light settings) on 4 vCPUs, summing to 2.4 min.", "BLYP single point, 4 runs (16 atoms, spin-polarised): from 11 s to 24 s (both of those: 128 k-points, light settings) on 16 vCPUs, summing to 72 s.", "BLYP relaxation (8 atoms, 245 k-points, spin-polarised, 5 steps): 29 s on 4 vCPUs (AMD EPYC).", "BLYP relaxation (16 atoms, 120 k-points, spin-polarised, 6 steps): 21 s on 16 vCPUs (Intel Xeon).", "BLYP single point with band energies, 2 runs (16 atoms, 300 k-points, spin-polarised): 26 s (bands at 28 k-points) and 81 s (bands at 183 k-points) on 16 vCPUs (AMD EPYC).", "Together these used 65 vCPU-minutes."]}}